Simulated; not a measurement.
{"formula": "Fe2Ru3Ir7", "space_group": "Fmmm", "property": "orbital make-up of the electronic states", "method": {"name": "r²SCAN, with Löwdin's projections of the states", "program": "our DFT code", "known_error": "In our tests on 61 crystals, our DFT code and VASP agreed within 0.05 eV on a centre and 1 point on a share nine times in ten, but another choice of orbitals often changes a share by 10 to 60% of itself, and typically moves a centre by 0.1 eV, or by 0.3 for an early metal's d and 0.7 for a metal's p."}, "notes": ["Our DFT code projects the states on free atoms' orbitals, made orthogonal by Löwdin's method, and our own script averages over energy, so counts and shares are approximate.", "A shell's centre is the mean energy of the middle 80% of its filled states, over all its element's atoms, and its marks are the means around their 10% and 90% points. Its count includes its share of the bonds, so a formally empty shell has one too.", "Energies are from the Fermi level, and states are counted down to −12 eV. A shell may have gaps between its marks, so its centre is a mean and needn't be a level. Weight in a distant band can pull a mark far out, and the centre too.", "Densities of states are of both spins, and are converged to about 5%, except beside narrow peaks and in dips. Those at the Fermi level are averaged over about 0.1 eV, so beside a steep edge they take in its tail.", "The rest of the states lies in shells that aren't named, such as most elements' outer s, or in no orbital, as between the atoms. Most metals' empty p shells aren't projected on, so their neighbours' counts and shares take in part of that weight.", "These states are calculated without spin–orbit coupling, which would split Ir 5d.", "The remaining notes are on the crystal's structure and ground state.", "r²SCAN puts the magnetic metals Cr, Fe and Co too low in energy beside many of their compounds, so one that has been made can seem unstable, most of all where that element is among its competing phases.", "A non-collinear magnetic order, of which none was calculated, may be lower.", "r²SCAN can give a metal moments that are too large, or that the real one lacks, and can choose the wrong order."], "values": {"filled_shells": {"Fe 3d": {"electrons_per_atom": 6.5, "centre_eV": -3.48, "lower_mark_eV": -5.7, "upper_mark_eV": -1.0}, "Ru 4d": {"electrons_per_atom": 7.2, "centre_eV": -3.12, "lower_mark_eV": -6.2, "upper_mark_eV": -0.6}, "Ir 5d": {"electrons_per_atom": 7.9, "centre_eV": -3.72, "lower_mark_eV": -6.4, "upper_mark_eV": -0.9}}, "states_at_the_fermi_level_per_eV_per_atom": 0.83, "mean_states_per_eV_per_atom_in_ranges_from_the_fermi_level": {"−1.5 to 0 eV": 1.05, "−0.3 to 0 eV": 0.92, "0 to 0.3 eV": 0.76, "0 to 1.5 eV": 1.02}, "shares_at_the_fermi_level_percent": {"Ir 5d": 52, "Ru 4d": 28, "Fe 3d": 12, "the rest": 8}, "states_at_the_fermi_level_per_eV_per_atom_of_its_element": {"Fe 3d": 0.62, "Ru 4d": 0.92, "Ir 5d": 0.75}}, "structure": {"cell": {"a": 5.369, "b": 7.614, "c": 16.143}, "sites": [["Fe", "8i", 0, 0, 0.1672], ["Ru", "4a", 0, 0, 0], ["Ru", "8i", 0, 0, 0.3344], ["Ir", "4b", 0, 0, 0.5], ["Ir", "8f", 0.25, 0.25, 0.25], ["Ir", "16j", 0.25, 0.25, 0.0848]], "relaxed_in": "r²SCAN", "starting_structure": "a calculated one from the Alexandria database"}, "ground_state": {"method": "r²SCAN", "program": "our DFT code", "energy_above_hull_meV_per_atom": 44, "magnetic_order": "antiferromagnetic"}, "notes_on_the_results": {"notes": ["Within 1.5 eV of the Fermi level the density of states, per eV and atom and averaged over about 0.1 eV, is highest (1.55) at the upper end of that range. Within 1.5 eV of the Fermi level it is lowest (0.73) at +0.20 eV."]}, "run_times": {"this_property": ["Our DFT code, r²SCAN single point with density of states (48 atoms, 6×6×6 k-mesh, 11×11×11 k-mesh for the density of states, spin-polarised): 43 min on 16 vCPUs (AMD EPYC)."]}}